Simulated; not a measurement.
{"formula": "AcCuAsH", "space_group": "P3m1", "property": "electric field gradients and quadrupole couplings", "method": {"name": "r²SCAN", "program": "dft", "known_error": "In our tests on 74 crystals, 83 quadrupole couplings of various elements lay typically 10% from the measured ones, and within 25% four times in five, though small ones can be far off."}, "notes": ["The gradients are for atoms at rest. Vzz is the tensor's principal value of largest size. A coupling is the size of eQVzz/h, for the isotope's tabulated quadrupole moment Q (Stone, IAEA, INDC(NDS)-0833, 2021).", "We haven't compared a gradient at Ac with measurement, so the known error doesn't cover it.", "Our tests had no ²H.", "The values leave out spin–orbit coupling."], "caution": "The crystal's structure or ground state is in some doubt; see the notes after the results.", "structure": {"cell": {"a": 4.286, "c": 4.54}, "sites": [["Ac", "1a", 0, 0, 0], ["Cu", "1b", "1/3", "2/3", 0.4551], ["As", "1c", "2/3", "1/3", 0.5281], ["H", "1b", "1/3", "2/3", 0.0774]], "relaxed_in": "r²SCAN", "starting_structure": "a calculated one from the Alexandria database"}, "values": {"sites": {"Ac": {"Vzz_1e21_V_per_m2": 10.2, "asymmetry": 0.0}, "Cu": {"Vzz_1e21_V_per_m2": -0.89, "asymmetry": 0.0, "Vzz_axis": "along c (towards a neighbouring H)", "isotope": "63Cu", "quadrupole_coupling_size_MHz": 4.73, "highest_NQR_line_MHz": 2.36}, "As": {"Vzz_1e21_V_per_m2": -7.15, "asymmetry": 0.0, "isotope": "75As", "quadrupole_coupling_size_MHz": 53.8, "highest_NQR_line_MHz": 26.9}, "H": {"Vzz_1e21_V_per_m2": 0.075, "asymmetry": 0.0, "isotope": "2H", "quadrupole_coupling_size_MHz": 0.0052, "highest_NQR_line_MHz": 0.0039}}}, "ground_state": {"method": "r²SCAN", "program": "dft", "energy_above_hull_meV_per_atom": 0, "magnetic_order": "none"}, "notes_on_the_results": {"notes": ["By Löwdin's projections, Cu's d orbitals hold 9.73 electrons, and dxy + dx²−y² − (dxz + dyz)/2 − dz² is −0.01, with z along the axis of Vzz. These counts move charge from anions to cations, so they compare only between sites with like neighbours, and to about 0.03 electron. A positive imbalance makes Vzz more positive, but uneven p orbitals, which aren't counted, often outweigh it.", "The remaining notes are on the crystal's structure and ground state.", "In r²SCAN, a gap as narrow as this crystal's is often half the real one, or less."]}, "run_times": {"this_property": ["r²SCAN single point with electric field gradients (4 atoms, 600 k-points): 23 s on 4 vCPUs (Intel Xeon).", "r²SCAN single point (4 atoms, 600 k-points): 28 s on 4 vCPUs (Intel Xeon).", "Together these used 3.4 vCPU-minutes."]}}